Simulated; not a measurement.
{"formula": "La2MgGe2", "space_group": "P4/mbm", "property": "relaxed structure and formation energy", "method": {"name": "r²SCAN", "program": "dft", "known_error": "On alloys and other crystals with few anions or none in our tests, it missed measured formation enthalpies by 0.05 eV per atom and volumes by 1.5% on average. Its competing phases and elements may have used one too. Put on one zero, their energies agreed within 0.13 meV per atom in nine of ten, but about one magnetic run in fifty ended in another state."}, "notes": ["A learned potential took the relaxation's first steps, and DFT finished it. No distortion of lower symmetry was looked for, except any that an order of spins or orbitals brings, so the crystal may be unstable against one.", "The hull is built from a list of measured and predicted phases of these elements, in the same method. Most of those were relaxed by a learned potential and then loosely by DFT, which in a few left the potential's cell as it was.", "The states at the Fermi level are averaged over about 0.1 eV.", "The formation energy is relative to double hcp La, hcp Mg and diamond Ge.", "Our list of phases has no other structure of this formula, so none was compared."], "structure": {"cell": {"a": 7.616, "c": 4.508}, "sites": [["La", "4g", 0.1791, 0.6791, 0], ["Mg", "2b", 0, 0, 0.5], ["Ge", "4h", 0.3819, 0.8819, 0.5]], "relaxed_in": "r²SCAN", "before_relaxation": {"source": "a calculated one from the Alexandria database", "space_group": "P4/mbm", "cell": {"a": 7.618, "c": 4.503}, "sites": [["La", "4g", 0.1786, 0.6786, 0], ["Mg", "2b", 0, 0, 0.5], ["Ge", "4h", 0.3804, 0.8804, 0.5]]}}, "values": {"formation_energy_eV_per_atom": -0.854, "energy_above_hull_meV_per_atom": 0, "cohesive_energy_eV_per_atom": 4.32, "band_gap_eV": 0.0, "states_at_fermi_level_per_eV_per_atom": 0.34, "unenhanced_sommerfeld_coefficient_mJ_per_K2_per_mol_of_atoms": 0.8, "density_g_per_cm3": 5.68, "volume_Å3_per_atom": 26.15, "magnetic_order": "none", "dimensions_of_bonding": 3, "is_polar": false, "nearest_neighbours_Å": {"Ge–Ge": 2.55, "Mg–Ge": 3.04, "La–Ge": 3.14}, "neighbours": {"La": "6 Ge (2 at 3.14 and 4 at 3.23 Å), 4 Mg at 3.59 Å and 5 La (1 at 3.86 and 4 at 3.96 Å)", "Mg": "4 Ge at 3.04 Å and 8 La at 3.59 Å", "Ge": "1 Ge at 2.55 Å, 2 Mg at 3.04 Å and 6 La (2 at 3.14 and 4 at 3.23 Å)"}, "lowest_mixture_of_other_formulas": [{"formula": "La4Mg5Ge6", "space_group": "Cmc2_1", "share_of_atoms": 0.429, "formation_energy_eV_per_atom": -0.749}, {"formula": "La4Ge3", "space_group": "I-43d", "share_of_atoms": 0.4, "formation_energy_eV_per_atom": -0.974, "structure_is_by_analogy": true}, {"formula": "LaMgGe", "space_group": "Pnma", "share_of_atoms": 0.171, "formation_energy_eV_per_atom": -0.701, "structure_is_from": "Alexandria"}], "energy_above_that_mixture_meV_per_atom": -24}, "notes_on_the_results": {"notes": ["The relaxed crystal is itself among the listed phases, one built by analogy with a form of Pr₂MgGe₂.", "No lower state came from starting with parallel spins."]}, "run_times": {"relaxation_and_ground_state": ["The learned potential PET-MAD, first guess at the structure, which DFT may not use (10 atoms): 17 s on 4 vCPUs (Intel Xeon).", "r²SCAN single point, 5 runs (10 atoms): from 9 s (128 k-points, light settings) to 22 s (350 k-points) on 4 vCPUs (AMD EPYC), summing to 81 s.", "r²SCAN relaxation (10 atoms, 160 k-points, 4 steps): 10 s on 16 vCPUs (AMD EPYC).", "r²SCAN single point with band energies (10 atoms, 225 k-points, bands at 90 k-points): 13 s on 16 vCPUs (AMD EPYC).", "Together these used 13 vCPU-minutes."]}}